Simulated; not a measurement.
{"formula": "ScPt2Al", "space_group": "Fm-3m", "property": "electron–phonon coupling and superconductivity", "method": {"name": "An attempt at harmonic phonons and their coupling to the electrons by linear response in r²SCAN, without spin–orbit coupling", "program": "dft", "known_error": "In our tests, several metals that have been made had an imaginary phonon in PBEsol, and of the 48 that didn't, three had one in r²SCAN."}, "values": {"electron_phonon_coupling_lambda": null, "superconducting_temperature_K": null}, "structure": {"cell": {"a": 6.351}, "sites": [["Sc", "4a", 0, 0, 0], ["Pt", "8c", 0.25, 0.25, 0.25], ["Al", "4b", 0.5, 0.5, 0.5]], "relaxed_in": "r²SCAN", "starting_structure": "a calculated one from the Materials Cloud three-dimensional crystals database, as copied in the data set Massive Atomic Diversity"}, "ground_state": {"method": "r²SCAN", "program": "dft", "energy_above_hull_meV_per_atom": 80, "magnetic_order": "none"}, "notes_on_the_results": {"notes": ["No value is given. In r²SCAN it has an imaginary harmonic phonon, of 2.7i meV at q = (0.33, 0.33, 0.33) in the reciprocal axes of the cell that is given. The crystal may distort, or be held by its atoms' own motion, or the functional may be wrong. A mode this small can also come from too few k-points. Over the two modes of that frequency, Pt has 71% of the atoms' mean square displacement and Sc 21%. Of the mean square motion between Pt and its nearest neighbours (Sc and Al), 19% is along the bonds and the rest across them. Spin–orbit coupling is left out, which may matter with Pt.", "The remaining notes are on the crystal's structure and ground state.", "Another structure of this formula, one from OQMD in space group P6_3/mmc, lies 65 meV per atom below the crystal."]}, "run_times": {"this_property": ["r²SCAN single point (4 atoms, 5×5×5 k-mesh): 5 s on 4 vCPUs (Intel Xeon).", "r²SCAN relaxation, 2 runs (4 atoms, 2 steps): 7 s (9×9×9 k-mesh) and 11 s (15×15×15 k-mesh) on 4 vCPUs (Intel Xeon).", "r²SCAN DFPT electron–phonon coupling with its ground state, Boltzmann resistivity and Eliashberg equations, stopped early after an imaginary phonon (4 atoms, 9×9×9 k-mesh, 3×3×3 q-mesh): 50 s on 16 vCPUs (Intel Xeon).", "Together these used 15 vCPU-minutes."]}}